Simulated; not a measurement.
{"formula": "Sc3ON2", "space_group": "Immm", "property": "relaxed structure and formation energy", "method": {"name": "r²SCAN", "program": "dft", "known_error": "On compounds other than oxides and halides in our tests, it missed measured formation enthalpies by 0.06 eV per atom and volumes by 1.6% on average. Its competing phases and elements may have used any of our builds. Put on one zero, their energies agreed within 0.13 meV per atom in nine of ten, but about one magnetic run in fifty ended in another state."}, "notes": ["A learned potential took the relaxation's first steps, and DFT finished it. No distortion of lower symmetry was looked for, except any that an order of spins or orbitals brings, so the crystal may be unstable against one.", "The hull is built from a list of measured and predicted phases of these elements, in the same method. Most of those were relaxed by a learned potential and then loosely by DFT, which in a few left the potential's cell as it was.", "In our tests the cohesive energies of 22 transition metals missed by 0.4 eV per atom on average, and a compound carries its elements' errors in proportion.", "The states at the Fermi level are averaged over about 0.1 eV.", "A label such as Sc1 counts that element's sites, in the structure's order.", "The formation energy is relative to hcp Sc (ferromagnetic in r²SCAN, unlike the real metal; the moments lower that metal by about 40 meV per Sc atom), O₂ molecules and N₂ molecules.", "Our list of phases has no other structure of this formula, so none was compared."], "structure": {"cell": {"a": 3.164, "b": 4.473, "c": 9.504}, "sites": [["Sc", "2a", 0, 0, 0], ["Sc", "4i", 0, 0, 0.3273], ["O", "2d", 0.5, 0, 0.5], ["N", "4j", 0.5, 0, 0.1662]], "relaxed_in": "r²SCAN", "before_relaxation": {"source": "a calculated one from the Alexandria database", "space_group": "Immm", "cell": {"a": 3.18, "b": 4.503, "c": 9.549}, "sites": [["Sc", "2a", 0, 0, 0], ["Sc", "4i", 0, 0, 0.327], ["O", "2d", 0.5, 0, 0.5], ["N", "4j", 0.5, 0, 0.1663]]}}, "values": {"formation_energy_eV_per_atom": -2.604, "energy_above_hull_meV_per_atom": 0, "cohesive_energy_eV_per_atom": 6.69, "band_gap_eV": 0.0, "states_at_fermi_level_per_eV_per_atom": 0.2, "unenhanced_sommerfeld_coefficient_mJ_per_K2_per_mol_of_atoms": 0.48, "density_g_per_cm3": 4.42, "volume_Å3_per_atom": 11.21, "magnetic_order": "none", "dimensions_of_bonding": 3, "is_polar": false, "nearest_neighbours_Å": {"Sc–N": 2.2, "Sc–O": 2.24}, "neighbours": {"Sc1": "4 N at 2.24 Å and 2 O at 2.24 Å [ScN₄O₂ octahedron]", "Sc2": "4 N (2 at 2.20 and 2 at 2.24 Å) and 2 O at 2.28 Å [ScN₄O₂ octahedron]", "O": "6 Sc (2 at 2.24 and 4 at 2.28 Å)", "N": "6 Sc (2 at 2.20 and 4 at 2.24 Å)"}, "shortest_distances_of_other_pairs_Å": {"Sc–Sc": 3.11}, "lowest_mixture_of_other_formulas": [{"formula": "Sc8O3N5", "space_group": "R-3m", "share_of_atoms": 0.8, "formation_energy_eV_per_atom": -2.645, "structure_is_by_analogy": true}, {"formula": "Sc6ON5", "space_group": "C2/m", "share_of_atoms": 0.2, "formation_energy_eV_per_atom": -2.419, "structure_is_from": "Alexandria"}], "energy_above_that_mixture_meV_per_atom": -4}, "notes_on_the_results": {"notes": ["Through its 2 O and 4 N, each Sc shares edges with 12 Sc, and corners with 6 Sc (Sc–N/O–Sc 177 to 180°).", "The relaxed crystal is itself among the listed phases, one from Alexandria.", "No lower state came from starting with parallel spins."]}, "run_times": {"relaxation_and_ground_state": ["The learned potential PET-MAD, first guess at the structure, which DFT may not use (6 atoms): 14 s on 4 vCPUs (AMD EPYC).", "r²SCAN single point, 5 runs (6 atoms): from 6 s (135 k-points, spin-polarised) to 11 s (1,296 k-points) on 4 vCPUs (AMD EPYC), summing to 41 s.", "r²SCAN relaxation (6 atoms, 540 k-points, 5 steps): 14 s on 4 vCPUs (AMD EPYC).", "r²SCAN relaxation (6 atoms, 1,296 k-points, 4 steps): 9 s on 16 vCPUs (AMD EPYC).", "r²SCAN single point with band energies (6 atoms, 648 k-points, bands at 478 k-points): 7 s on 16 vCPUs (AMD EPYC).", "Together these used 8.9 vCPU-minutes."]}}